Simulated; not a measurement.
{"formula": "Ba3HfF10", "space_group": "Cmcm", "property": "point defect", "of": {"defect": "S on F's site", "site": ["F", "8g", 0.1621, 0.5961, 0.25]}, "method": {"name": "r²SCAN supercell at one k-point, searched from several starting structures in PBEsol, relaxed in VASP, given its energies by single points in our DFT code, corrected for its size, and set against HSE06's band edges", "program": "VASP 6.6.1 for the supercells' structures, with our DFT code for their energies, our DFT code for the band edges and the permittivity, and pydefect 0.10.1 for the correction", "known_error": "Twenty-four acceptors' levels were 0.26 eV from measured ones on average, and mostly too deep; formation energies were 0.5 eV off for Schottky and Frenkel pairs, nearly all in halides, and a like calculation of neutral oxygen vacancies was 0.8 eV off. All those tests but the oxygen vacancies' had VASP's energies for the supercells, and not our DFT code's. The cells weren't relaxed again in our DFT code, which would usually change the energies only slightly. A capture's relaxation and emission peak are more sensitive to that."}, "notes": ["The remaining notes are on the crystal's structure and ground state.", "The gap of a halide in r²SCAN is typically 25 to 35% too narrow, by our tests."], "values": {"host_band_gap_eV": 8.95, "stable_charges": [3, 2, 1, 0, -1], "further_charges_may_be_stable": true, "transition_levels": [{"charges": "+3/+2", "above_valence_band_eV": 2.64, "below_conduction_band_eV": 6.31}, {"charges": "+2/+1", "above_valence_band_eV": 2.77, "below_conduction_band_eV": 6.18}, {"charges": "+1/0", "above_valence_band_eV": 3.64, "below_conduction_band_eV": 5.31}, {"charges": "0/-1", "above_valence_band_eV": 4.36, "below_conduction_band_eV": 4.59}], "formation_energy_with_fermi_level_at_valence_band_top_eV": {"+3": null, "+2": -4.27, "+1": null, "0": 2.14, "-1": 6.5}, "formation_energy_with_fermi_level_in_mid_gap_eV": 2.02, "growth_for_these_energies": {"favours_the_defect": "most", "chemical_potentials_from_elements_at_0_K_eV": {"S": -0.03, "F": -3.75}, "in_equilibrium_with": ["solid BaF₂ from the Materials Project", "solid BaSF"]}, "unpaired_electrons": {"+3": null, "+2": 1, "+1": null, "0": 1, "-1": 0}, "capture_of_a_carrier": {"charge_before": 0, "captures": "electron", "zero_phonon_line_eV": 4.59, "relaxation_energy_eV": 1.37, "mean_phonon_energy_meV": 40, "huang_rhys_factor": null, "classical_barrier_to_nonradiative_capture_eV": null, "emission_peak_if_radiative_eV": 3.23, "emission_width_at_300_K_eV": 0.68}}, "structure": {"cell": {"a": 10.964, "b": 13.302, "c": 6.084}, "sites": [["Ba", "4c", 0, 0.1117, 0.25], ["Ba", "8g", 0.2133, 0.3884, 0.25], ["Hf", "4c", 0, 0.68, 0.25], ["F", "8e", 0.1387, 0, 0], ["F", "8f", 0, 0.3976, 0.0394], ["F", "8g", 0.1621, 0.5961, 0.25], ["F", "16h", 0.1165, 0.2315, 0.5412]], "relaxed_in": "r²SCAN", "starting_structure": "a guess, made by putting other elements into another crystal's structure, and relaxing or resizing it with learned potentials"}, "ground_state": {"method": "r²SCAN", "program": "our DFT code", "energy_above_hull_meV_per_atom": 4, "magnetic_order": "none"}, "notes_on_the_results": {"notes": ["Charges from +3 to −1 were calculated, in a supercell of 56 atoms whose images lie 10.6 Å apart. There, at one mean-value k-point, away from Γ, VASP relaxed 18 defect structures with PBEsol, and then, with r²SCAN, the best at each charge that the defect held. A relaxation stops, often at its first step in the second functional, once it is predicted to gain under 4 meV more in the first or 8 meV in the second, and that gain is counted. One that runs out of steps may have up to 50 meV left. The size correction (after Kumagai and Oba) uses a static permittivity of 8.1 to 13.9 by axis. Of three sites it is on the one that is lowest at a charge of −1, by 0.20 and 0.92 eV in PBEsol. Its other charges were started only there, and on another site its levels may differ. Of the four sites that F has, only three were calculated.", "Aligned by the mean electrostatic potential, HSE06's valence-band top lies 1.06 eV below r²SCAN's, and its conduction-band bottom 0.57 eV above r²SCAN's, whose gap is 7.33 eV with the supercell's settings. These values leave out spin–orbit coupling, which hardly changes the ground state's gap. Unless it is said below, a deep level stays put while those edges move, so its depth changes by that edge's shift.", "The formation energies and levels are from single points in our DFT code with r²SCAN, at the same k-point, on the structures that VASP relaxed: the perfect cell's and the defect's at charges of +3, +2, +1, 0 and −1. The elements' energies are our DFT code's too, as the chemical potentials are. The structures, the spins, the orbitals that decide which states count and the relaxation that follows a capture are VASP's. So are r²SCAN's own gap and band edges above, and the energy by which the perfect crystal traps a carrier, which therefore compares only roughly with the energies here.", "At a charge of −1, it has 1 Hf at 2.44 Å, 4 F at 2.78 to 2.95 Å and 4 Ba at 3.05 to 3.27 Å, where F had 1 Hf at 2.10 Å, 4 F at 2.50 to 2.95 Å and 3 Ba at 2.82 to 3.10 Å, and lies 0.5 Å off the site, and 2 F atoms have moved 1.2 to 1.5 Å off their sites. At a charge of 0, with one unpaired electron and 76% of the atoms' spin on one S, it has 1 Hf at 2.55 Å, 6 F at 2.55 to 3.09 Å and 5 Ba at 3.24 to 3.50 Å, where F had 1 Hf at 2.10 Å, 5 F at 2.50 to 2.95 Å and 3 Ba at 2.82 to 3.10 Å, and lies 0.6 Å off the site, and one F atom has moved 1.5 Å off its site. At a charge of +1, it has 2 F at 1.85 to 2.10 Å, where F had 1 Hf at 2.10 Å, 2 F at 2.50 Å and 1 Ba at 2.82 Å (of which 1 Ba is now 3.53 Å away, 1 Hf is now 2.61 Å away and 2 F are now 2.90 to 2.96 Å away), and lies 0.9 Å off the site, and 2 F atoms have moved 1.2 Å off their sites. At a charge of +2, with one unpaired electron and 67% of the atoms' spin on one S, it has 2 F at 1.79 to 2.01 Å and 1 Ba at 2.94 Å, where F had 1 Hf at 2.10 Å, 2 F at 2.50 Å and 1 Ba at 2.82 Å (of which 1 Hf is now 3.30 Å away and 1 F is now 2.96 Å away), and lies 1.1 Å off the site, and one F atom has moved 1.4 Å towards the defect's site. At a charge of +3, it has 4 F at 1.69 to 2.38 Å and 1 Ba at 2.97 Å, where F had 1 Hf at 2.10 Å, 2 F at 2.50 Å and 1 Ba at 2.82 Å (of which 1 Hf is now 3.15 Å away), and lies 0.9 Å off the site, and one F atom has moved 1.3 Å towards the defect's site.", "These energies put the crystal 4 meV per atom above its competing phases of other formulas, which is within the functional's error, so it is taken as level with them, which narrows the chemical potentials' range or fixes them.", "At a charge of 0 the defect can capture an electron from the conduction-band bottom, which frees 4.59 eV. The atoms then move, by 3.6 amu^½ Å in mass-weighted distance, and give 1.37 eV to phonons, so the emission peaks at 3.23 eV. Of that relaxation, 0.61 eV is the correction for the cell's size, mostly for the ions' polarisation beyond it. The motion and its forces are only those within the cell. By the forces that set off that motion, the phonons' mean energy is 40 meV. That makes the band 0.55 eV wide at half its height in the cold, and 0.68 eV at 300 K. The classical barrier to capture and the Huang–Rhys factor are too sensitive to the small forces that were left on the initial structure to be given. Any error in HSE06's gap passes into these energies. Stiff modes rule the phonons' mean energy, so a Huang–Rhys factor made from it would be a lower bound. The electron is taken from its band's edge, though by this method it first traps itself in this crystal, by 1.39 eV, which would lower the zero-phonon line by as much. In our tests in GaN, this method's emission peaks were 0.15 to 0.9 eV too low.", "F₂ is taken as no richer than at 1000 K and 1 bar, and all else is at 0 K. With the Fermi level near enough to the valence-band top, or less than 2.46 eV below the conduction-band bottom, its energy is below zero, so it would form until it had pushed the Fermi level back.", "The size correction reaches 2.3 eV, so the energy at a charge of +3 is less sure. The charge +2 is stable by only 0.06 eV, which is within this method's error, so it may not be stable at all. No charge more positive than +3 was calculated, though it may reach one, so a level may be missing, and the formation energy too high. Only the nearest neighbours are listed, so longer bonds may be left out. HSE06 often makes so wide a gap too narrow, by a few tenths of an eV or, in the widest, by over 2 eV, so levels may lie further from one edge or both than is given, and one just inside the true gap may be missed. The edges' error also passes into the formation energies of charged states, and of those with a shallow or localised carrier.", "With two or more holes, this defect may have a lower structure than the search found, since the atoms around it can then bond or move in more ways than were tried. So the values that this is likeliest to change aren't given, and the others are for the structures that were found."]}, "run_times": {"this_property": ["Our DFT code, r²SCAN single point (28 atoms, 24 k-points): 13 s on 4 vCPUs (AMD EPYC).", "Our DFT code, HSE06 single point with band energies (28 atoms, 3×3×3 k-mesh, bands at 1 k-point): 2.8 min on 16 vCPUs (AMD EPYC).", "Our DFT code, r²SCAN single point with band energies (28 atoms, 54 k-points, bands at 4 k-points): 26 s on 4 vCPUs (AMD EPYC).", "Our DFT code, r²SCAN DFPT Γ-point phonons, permittivity and Born charges with their ground state (28 atoms, 24 k-points, further k-points of its own for the field's response): 64 s on 16 vCPUs (AMD EPYC).", "pydefect, finite-size charge corrections, 21 runs: 2 to 4 s each on 4 vCPUs (AMD EPYC), summing to 56 s.", "Our DFT code, r²SCAN single point, 6 runs (56 atoms, 1 k-point): from 15 s to 47 s (charged cell) on 4 vCPUs (Intel Xeon), summing to 3.2 min.", "Its runs, timed or not, include those on the perfect crystal, and any on an element, but not those behind its hull of competing phases."]}}